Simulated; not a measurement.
{"formula": "Nb6W5Fe", "space_group": "Immm", "property": "relaxed structure and formation energy", "method": {"name": "r²SCAN", "program": "our DFT code", "known_error": "On magnetic metals in our tests, it missed measured formation enthalpies by 0.08 eV per atom and volumes by 2% on average. Its competing phases and elements may have used any of our builds. Put on one zero, their energies agreed within 0.13 meV per atom in nine of ten, but about one magnetic run in fifty ended in another state."}, "notes": ["A learned potential took the relaxation's first steps, and DFT finished it. No distortion of lower symmetry was looked for, except any that an order of spins or orbitals brings, so the crystal may be unstable against one.", "The values with spin–orbit coupling rest on a further run, with no atom moved and the spins started along c. All the others leave it out. In our tests on six compounds, our DFT code and VASP differed by 0.01 eV per atom on average in the coupling's effect on the formation energy.", "The hull is built from a list of measured and predicted phases of these elements, in the same method. Most of those were relaxed by a learned potential and then loosely by DFT, which in a few left the potential's cell as it was.", "In our tests the cohesive energies of 22 transition metals missed by 0.4 eV per atom on average, and a compound carries its elements' errors in proportion.", "The states at the Fermi level are averaged over about 0.1 eV.", "A label such as Nb1 counts that element's sites, in the structure's order.", "The formation energy is relative to bcc Nb, bcc W and ferromagnetic bcc Fe.", "Our list of phases has no other structure of this formula, so none was compared.", "r²SCAN puts the magnetic metals Cr, Fe and Co too low in energy beside many of their compounds, so one that has been made can seem unstable, most of all where that element is among its competing phases. In our tests, the formation energies of CoSb, Co₂P, Zr₂Co, HfCo₂, FeGe, FeSi and Cr₃Si lay about 0.1 to 0.2 eV per atom above measured ones, but those of Pt's alloys with Cr or Fe (CrPt₃, FePt, FePt₃ and Fe₃Pt) lay about as far below.", "r²SCAN can give a metal moments that are too large, or that the real one lacks, and can choose the wrong order."], "values": {"formation_energy_eV_per_atom": 0.006, "energy_above_hull_meV_per_atom": 60, "cohesive_energy_eV_per_atom": 6.92, "band_gap_eV": 0.0, "states_at_fermi_level_per_eV_per_atom": 0.53, "unenhanced_sommerfeld_coefficient_mJ_per_K2_per_mol_of_atoms": 1.26, "density_g_per_cm3": 12.83, "volume_Å3_per_atom": 16.52, "magnetic_order": "antiferromagnetic", "kind_of_order_is_decided_in_this_method": true, "net_moment_μB_per_formula_unit": 0.0, "formation_energy_with_spin_orbit_eV_per_atom": 0.017, "band_gap_with_spin_orbit_eV": 0.0, "states_at_fermi_level_with_spin_orbit_per_eV_per_atom": 0.53, "dimensions_of_bonding": 3, "is_polar": false, "nearest_neighbours_Å": {"Nb–Fe": 2.76, "Nb–W": 2.76}, "neighbours": {"Nb1": "6 W (2 at 2.76, 2 at 2.78 and 2 at 2.79 Å), 2 Fe at 2.77 Å and 6 Nb (1 at 3.19, 4 at 3.20 and 1 at 3.23 Å)", "Nb2": "1 Fe at 2.76 Å, 7 W at 2.77 to 2.80 Å and 6 Nb (3 at 3.20, 1 at 3.22 and 2 at 3.23 Å)", "W1": "8 Nb (4 at 2.77 and 4 at 2.79 Å), 4 W at 3.21 Å and 2 Fe at 3.21 Å", "W2": "8 Nb (6 at 2.78 and 2 at 2.79 Å) and 6 W (4 at 3.21 and 2 at 3.22 Å)", "W3": "8 Nb (2 at 2.76, 4 at 2.78 and 2 at 2.80 Å), 2 Fe at 3.20 Å and 4 W (2 at 3.21 and 2 at 3.22 Å)", "Fe": "8 Nb (4 at 2.76 and 4 at 2.77 Å) and 6 W (4 at 3.20 and 2 at 3.21 Å)"}, "lowest_mixture_of_other_formulas": [{"formula": "NbW", "space_group": "Fd-3m", "share_of_atoms": 0.833, "formation_energy_eV_per_atom": -0.058, "structure_is_from": "OQMD"}, {"formula": "Nb6Fe7", "space_group": "R-3m", "share_of_atoms": 0.155, "formation_energy_eV_per_atom": -0.033, "structure_is_from": "the Materials Project"}, {"formula": "Nb", "share_of_atoms": 0.012}], "energy_above_that_mixture_meV_per_atom": 60}, "structure": {"cell": {"a": 4.539, "b": 6.419, "c": 13.612}, "sites": [["Nb", "4g", 0, 0.2519, 0], ["Nb", "8l", 0, 0.249, 0.3345], ["W", "2b", 0, 0.5, 0.5], ["W", "4i", 0, 0, 0.1664], ["W", "4j", 0.5, 0, 0.3341], ["Fe", "2c", 0.5, 0.5, 0]], "relaxed_in": "r²SCAN", "before_relaxation": {"source": "a guess, made by putting other elements into a known structure and scaling its cell", "space_group": "Immm", "cell": {"a": 4.542, "b": 6.433, "c": 13.656}, "sites": [["Nb", "4g", 0, 0.254, 0], ["Nb", "8l", 0, 0.2481, 0.3351], ["W", "2b", 0, 0.5, 0.5], ["W", "4i", 0, 0, 0.166], ["W", "4j", 0.5, 0, 0.3338], ["Fe", "2c", 0.5, 0.5, 0]]}}, "run_times": {"relaxation_and_ground_state": ["The learned potential PET-OMat, first guess at the structure, which DFT may not use (12 atoms): 9 s on 4 vCPUs (AMD EPYC).", "Our DFT code, r²SCAN single point, 2 runs (12 atoms): 14 s (240 k-points, light settings) and 17 s (48 k-points, spin-polarised) on 4 vCPUs (AMD EPYC).", "Our DFT code, r²SCAN single point, 15 runs (spin-polarised): from 10 s (12 atoms, 192 k-points, light settings) to 85 s (24 atoms, 240 k-points) on 16 vCPUs, summing to 6.7 min.", "Our DFT code, r²SCAN relaxation, 3 runs (spin-polarised): from 19 s (12 atoms, 192 k-points, 5 steps) to 2.1 min (24 atoms, 240 k-points, 4 steps) on 16 vCPUs (AMD EPYC), summing to 3.3 min.", "Our DFT code, r²SCAN single point with band energies (24 atoms, 240 k-points, bands at 175 k-points, spin-polarised): 2.4 min on 16 vCPUs (AMD EPYC).", "Our DFT code, r²SCAN single point with density of states (24 atoms, 50 k-points, 400-point k-mesh for the density of states, spin-polarised): 58 s on 16 vCPUs (AMD EPYC).", "Our DFT code, r²SCAN+SOC single point with density of states (24 atoms, 50 k-points, 400-point k-mesh for the density of states): 3.1 min on 16 vCPUs (AMD EPYC).", "Together these used 4.4 vCPU-hours."]}}